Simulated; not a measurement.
{"what": "Decomposition of Ti(N(CH3)2)2Cl2 in the gas", "formula": "TiC4H12N2Cl2", "about": "The first step by which one uncharged molecule falls into two, in the gas, which competes with atomic layer deposition. Routes of several steps, chains of radicals, reactions between molecules and those on surfaces weren't searched, and any of them can be far faster. The molecule is a precursor, a co-reactant or a possible by-product of a cycle that deposits a conductor, and may never have been made. Formulas show which atoms are joined, and no multiple bonds.", "method": {"program": "The DFT code, in Gaussian basis sets, with all electrons and scalar relativity (X2C), but for the values that are marked as in plane waves.", "search": "The learned potential OrbMol-v2 searched each species' shapes, conformers and spins. It also ranked the breaking of every bond outside a ring, and the usual eliminations, in which an atom or group moves through a ring of up to six to another that then leaves. It sought the saddles of up to six with low products. DFT followed the loss of each ligand from a metal, and what the potential found likeliest of the rest. Retro-ene steps, those that break two bonds of a ring, and most within one alkyl group weren't searched.", "structures": "The lowest few forms of each low spin, and the saddles, were relaxed in PBE0-D3(BJ), which also gave the harmonic vibrations. That used x2c-TZVPPall on C and H, and the energies' basis on other atoms.", "energies": "Single points on those structures, each with a search for lower electronic states, in x2c-TZVPPall (quadruple zeta from K on) with added diffuse functions, and with no counterpoise correction. Open shells are unrestricted, and so is a singlet where that lowers it. Each species has the spin that is lowest in ωB97M-V, which is the main method, and a saddle has the molecule's. ωB97M(2) is a double hybrid, which can fail badly for a partly filled d shell.", "CCSD(T)": "On restricted Hartree–Fock orbitals, in x2c-TZVPPall, plus MP2's change on going to x2c-QZVPPall with added diffuse functions. Hf to Hg instead have cc-pwCVTZ-PP and cc-pwCVQZ-PP, with core potentials. The valence is correlated, with any shells just under it. It isn't extrapolated to a complete basis.", "plane_waves": "Four functionals that are used on metals' surfaces are shown for comparison, and enter no rate. They are PAW single points on the same structures and spins, with 10 Å or more between periodic images, and cutoffs centred on 510 or 570 eV. RPBE has no dispersion, and optB88-vdW is close kin to rev-vdW-DF2, so their agreement shows little.", "thermal_terms": "An ideal gas of rigid rotors with unscaled harmonic vibrations, in one conformer. The entropy of modes under about 100 cm⁻¹ is damped by Grimme's formula. All the methods share these terms, and the spin–orbit shift.", "charges_and_bond_orders": "Intrinsic charges come from the DFT code's own form of intrinsic atomic orbitals, and bond orders are Wiberg–Mayer indices in similar orbitals.", "rates": "A channel with a saddle has transition-state theory's rate, with no tunnelling. One without is a rough ceiling, as no path was calculated: the equilibrium constant, times the rate at which its products would rejoin at every collision of hard spheres 5 Å across. That ceiling and kT/h cap every channel. A barrier to rejoining, a change of spin or the need to line up can make the real rate lower by powers of ten. Each is then slowed to 100 Pa of N2 by Lindemann and Hinshelwood's formula, with strong collisions and harmonic states. They're forward rates alone, and an error of 10 kJ/mol changes one 8-fold at 300 °C. The shared entropies' error can be tenfold too, and isn't in the spread."}, "check_against_measurements": "A check on 9 measured activation energies (of β-hydride elimination from alkyls of B, Al and Ga, and of the decay of SiH4, Si2H6 and GeH4) missed its marks, as only 5 gave a saddle in PBE0. With ωB97M-V added for such saddles, 9 of the same cases give one, and ωB97M-V is off by a mean of 10 kJ/mol (6.3%), and most on Si2H6, whose saddle lies under its products. Its changes between like molecules are 83% off, and too few are clear for a verdict. On 30 measured transition metals' bond enthalpies (nearly all to F, Cl or methyl, and none of them to Zr or Hf), ωB97M-V is off by a mean of 18 kJ/mol (4.8%), and passes the marks that were set beforehand. On 36 measured main-group bond enthalpies (nearly all to H, halogens or alkyls, and none of them to Ga or In), ωB97M-V is off by a mean of 10 kJ/mol (3.1%), and passes the marks that were set beforehand. Those had too few cases like this molecule's fastest channel to check it. Against 5 measured rates of silanes' and aluminium alkyls' eliminations at high pressure, the rates were off by a mean factor of 18.1 in ωB97M-V, 19.8 in PBE0-D3(BJ) and 86.0 in r²SCAN-D4. As free-energy barriers, in ωB97M-V, 8 differences between them of over 0.2 eV (0.68 on average) were 29% off, and 100% had the right sign. So ωB97M-V missed our pass mark (tenfold, with differences under 50% off and 85% right in sign). No transition metal's rate was checked, nor the slowing at low pressure.", "searched": {"starts_of_the_molecule": 36, "channels_ranked_by_the_learned_potential": 10, "saddles_sought": 2, "saddles_that_it_found": 2}, "doubts": ["Some of these results are doubtful; see the notes after them."], "channels": [{"reaction": "Ti(N(CH3)2)2Cl2 → Ti(CH3NCH2)Cl2 + HN(CH3)2", "how": "H moves from C to N through a ring of 5 atoms, and the bond between that N and Ti breaks", "products_less_the_molecule": {"enthalpy_at_298_K_kJ_per_mol": {"ωB97M-V": 204.4, "PBE0-D3(BJ)": 213.2, "r²SCAN-D4": 225.7, "ωB97M(2)": 219.5, "CCSD(T)": 222.7}, "agreement": "They agree on its sign, and span 21 kJ/mol, or 10% of ωB97M-V's.", "the_same_in_plane_waves": {"rev-vdW-DF2": 219.3, "r²SCAN+rVV10": 227.6, "optB88-vdW": 226.0, "RPBE": 172.2}, "PBE0-D3(BJ)_entropy_at_298_K_and_1_bar_J_per_mol_K": 170}, "saddle": {"notes": "It's the lowest of 16 tries with the learned potential, refined in PBE0-D3(BJ). Only the potential's own saddle, which lies close by, was followed downhill to both sides. In ωB97M-V's enthalpy it lies below the separate products.", "over_the_molecule": {"enthalpy_at_298_K_kJ_per_mol": {"ωB97M-V": 161.3, "PBE0-D3(BJ)": 148.2, "r²SCAN-D4": 152.7, "ωB97M(2)": 160.3, "CCSD(T)": 159.3}, "agreement": "They agree on its sign, and span 13 kJ/mol, or 8% of ωB97M-V's.", "the_same_in_plane_waves": {"rev-vdW-DF2": 143.7, "r²SCAN+rVV10": 150.8, "optB88-vdW": 151.6, "RPBE": 148.7}, "PBE0-D3(BJ)_entropy_at_298_K_and_1_bar_J_per_mol_K": -14}, "in_PBE0-D3(BJ)": {"imaginary_wavenumber_cm⁻¹": 1514, "breaking": [{"bond": "C–H", "length_Å": 1.49, "PBE0_order": 0.37}, {"bond": "Ti–N", "length_Å": 2.024, "PBE0_order": 0.62}], "forming": [{"bond": "N–H", "length_Å": 1.305, "PBE0_order": 0.42}], "atoms_Å": "Ti 0.000 0.000 0.000; C 1.384 1.528 0.760; H 2.317 1.894 0.315; H 0.633 1.710 -0.513; H 1.015 2.206 1.535; N 1.412 0.152 1.116; C 2.264 -0.431 2.103; H 2.084 -1.505 2.158; H 3.318 -0.265 1.853; H 2.077 0.010 3.089; C -0.992 1.549 -2.359; H -0.850 2.503 -2.880; H -1.247 0.789 -3.106; H -1.836 1.657 -1.677; N 0.206 1.184 -1.629; C 1.390 1.098 -2.458; H 2.268 0.897 -1.842; H 1.560 2.034 -3.004; H 1.301 0.284 -3.185; Cl 0.129 -2.110 -0.714; Cl -1.899 0.511 1.049"}}, "forward_rate_at_300_°C": {"log10_per_s_in_100_Pa_of_N2": {"ωB97M-V": -2.4, "PBE0-D3(BJ)": -1.2, "r²SCAN-D4": -1.7, "ωB97M(2)": -2.3, "CCSD(T)": -2.2}, "in_ωB97M-V": {"at_high_pressure": {"log10_per_s": -2.4, "Arrhenius_energy_kJ_per_mol": 165, "log10_of_the_prefactor_per_s": 12.7}, "log10_of_the_share_of_10_Pa_of_this_reactant_that_this_step_alone_would_split_at_equilibrium": -2.8}}}, {"reaction": "Ti(N(CH3)2)2Cl2 → TiH(N(CH3)2)Cl2 + CH3NCH2", "how": "H moves from C to Ti through a ring of 4 atoms, and the bond between that Ti and N breaks", "products_less_the_molecule": {"enthalpy_at_298_K_kJ_per_mol": {"ωB97M-V": 213.2, "PBE0-D3(BJ)": 232.6, "r²SCAN-D4": 232.9, "ωB97M(2)": 228.0, "CCSD(T)": 225.3}, "agreement": "They agree on its sign, and span 20 kJ/mol, or 9% of ωB97M-V's.", "the_same_in_plane_waves": {"rev-vdW-DF2": 217.1, "r²SCAN+rVV10": 234.7, "optB88-vdW": 217.6, "RPBE": 178.4}, "PBE0-D3(BJ)_entropy_at_298_K_and_1_bar_J_per_mol_K": 171}, "saddle": {"notes": "It's the lowest of 24 tries with the learned potential, refined in PBE0-D3(BJ). It was followed downhill to both sides in PBE0-D3(BJ). In ωB97M-V's enthalpy it lies below the separate products.", "over_the_molecule": {"enthalpy_at_298_K_kJ_per_mol": {"ωB97M-V": 197.1, "PBE0-D3(BJ)": 208.4, "r²SCAN-D4": 205.0, "ωB97M(2)": 205.7, "CCSD(T)": 202.5}, "agreement": "They agree on its sign, and span 11 kJ/mol, or 6% of ωB97M-V's.", "the_same_in_plane_waves": {"rev-vdW-DF2": 193.2, "r²SCAN+rVV10": 202.2, "optB88-vdW": 190.8, "RPBE": 200.2}, "PBE0-D3(BJ)_entropy_at_298_K_and_1_bar_J_per_mol_K": -12}, "in_PBE0-D3(BJ)": {"imaginary_wavenumber_cm⁻¹": 267, "breaking": [{"bond": "C–H", "length_Å": 2.112, "PBE0_order": 0.12}, {"bond": "Ti–N", "length_Å": 2.24, "PBE0_order": 0.35}], "forming": [{"bond": "Ti–H", "length_Å": 1.735, "PBE0_order": 0.7}], "atoms_Å": "Ti 0.000 0.000 0.000; C 2.467 0.468 1.479; H 2.455 0.549 2.572; H 2.582 -0.583 1.218; H 3.341 1.018 1.107; N 1.252 1.004 0.915; C 1.028 2.397 1.222; H 0.076 2.733 0.810; H 1.012 2.557 2.306; H 1.823 3.022 0.797; C 1.123 0.822 -2.246; H 1.213 0.484 -3.282; H 2.020 0.809 -1.638; H 0.805 -0.977 -1.187; N 0.054 1.352 -1.785; C -1.080 1.461 -2.685; H -1.685 2.316 -2.390; H -1.718 0.578 -2.608; H -0.752 1.581 -3.721; Cl -0.007 -1.911 1.161; Cl -2.170 0.590 0.191"}}, "forward_rate_at_300_°C": {"log10_per_s_in_100_Pa_of_N2": {"ωB97M-V": -5.5, "PBE0-D3(BJ)": -6.5, "r²SCAN-D4": -6.2, "ωB97M(2)": -6.2, "CCSD(T)": -5.9}, "in_ωB97M-V": {"at_high_pressure": {"log10_per_s": -5.5, "Arrhenius_energy_kJ_per_mol": 202, "log10_of_the_prefactor_per_s": 13.0}, "log10_of_the_share_of_10_Pa_of_this_reactant_that_this_step_alone_would_split_at_equilibrium": -3.1}}}, {"reaction": "Ti(N(CH3)2)2Cl2 → Ti(N(CH3)2)Cl2 + N(CH3)2", "how": "a ligand leaves the metal", "products_less_the_molecule": {"enthalpy_at_298_K_kJ_per_mol": {"ωB97M-V": 290.4, "PBE0-D3(BJ)": 296.0, "r²SCAN-D4": 311.7, "ωB97M(2)": 323.9, "CCSD(T)": 330.7}, "agreement": "They agree on its sign, and span 40 kJ/mol, or 14% of ωB97M-V's.", "the_same_in_plane_waves": {"rev-vdW-DF2": 331.6, "r²SCAN+rVV10": 313.1, "optB88-vdW": 330.2, "RPBE": 273.8}, "PBE0-D3(BJ)_entropy_at_298_K_and_1_bar_J_per_mol_K": 185}, "ceiling_on_the_forward_rate_at_300_°C": {"log10_per_s_in_100_Pa_of_N2": {"ωB97M-V": -7.0, "PBE0-D3(BJ)": -7.5, "r²SCAN-D4": -8.9, "ωB97M(2)": -10.0, "CCSD(T)": -10.6}, "in_ωB97M-V": {"at_high_pressure": {"log10_per_s": -7.0, "Arrhenius_energy_kJ_per_mol": 287, "log10_of_the_prefactor_per_s": 19.2}, "log10_of_the_share_of_10_Pa_of_this_reactant_that_this_step_alone_would_split_at_equilibrium": -6.4}}}, {"reaction": "Ti(N(CH3)2)2Cl2 → Ti(CH3NCH2)(N(CH3)2)Cl2 + H", "how": "a covalent bond breaks", "products_less_the_molecule": {"enthalpy_at_298_K_kJ_per_mol": {"ωB97M-V": 314.4, "PBE0-D3(BJ)": 322.8, "r²SCAN-D4": 336.9, "ωB97M(2)": 342.3, "CCSD(T)": 342.6}, "agreement": "They agree on its sign, and span 28 kJ/mol, or 9% of ωB97M-V's.", "the_same_in_plane_waves": {"rev-vdW-DF2": 343.9, "r²SCAN+rVV10": 337.4, "optB88-vdW": 339.2, "RPBE": 314.7}, "PBE0-D3(BJ)_entropy_at_298_K_and_1_bar_J_per_mol_K": 116}, "ceiling_on_the_forward_rate_at_300_°C": {"log10_per_s_in_100_Pa_of_N2": {"ωB97M-V": -12.0, "PBE0-D3(BJ)": -12.8, "r²SCAN-D4": -14.1, "ωB97M(2)": -14.6, "CCSD(T)": -14.6}, "in_ωB97M-V": {"at_high_pressure": {"log10_per_s": -12.0, "Arrhenius_energy_kJ_per_mol": 314, "log10_of_the_prefactor_per_s": 16.6}, "log10_of_the_share_of_10_Pa_of_this_reactant_that_this_step_alone_would_split_at_equilibrium": -9.3}}}, {"reaction": "Ti(N(CH3)2)2Cl2 → Ti(N(CH3)2)2Cl + Cl", "how": "a ligand leaves the metal", "products_less_the_molecule": {"enthalpy_at_298_K_kJ_per_mol": {"ωB97M-V": 425.8, "PBE0-D3(BJ)": 434.5, "r²SCAN-D4": 461.6, "ωB97M(2)": 450.1, "CCSD(T)": 448.7}, "agreement": "They agree on its sign, and span 36 kJ/mol, or 8% of ωB97M-V's.", "the_same_in_plane_waves": {"rev-vdW-DF2": 462.6, "r²SCAN+rVV10": 462.2, "optB88-vdW": 459.5, "RPBE": 421.8}, "spin–orbit_shift_within_those_kJ_per_mol (only degenerate radicals' and atoms' first-order lowering)": -3.7, "PBE0-D3(BJ)_entropy_at_298_K_and_1_bar_J_per_mol_K": 140}, "ceiling_on_the_forward_rate_at_300_°C": {"log10_per_s_in_100_Pa_of_N2": {"ωB97M-V": -21.7, "PBE0-D3(BJ)": -22.5, "r²SCAN-D4": -24.9, "ωB97M(2)": -23.9, "CCSD(T)": -23.8}, "in_ωB97M-V": {"at_high_pressure": {"log10_per_s": -21.7, "Arrhenius_energy_kJ_per_mol": 424, "log10_of_the_prefactor_per_s": 16.9}, "log10_of_the_share_of_10_Pa_of_this_reactant_that_this_step_alone_would_split_at_equilibrium": -13.7}}}], "these_channels_together": {"conditions": "10 Pa of the vapour in 100 Pa of N2. In ωB97M-V at 300 °C the fastest is Ti(N(CH3)2)2Cl2 → Ti(CH3NCH2)Cl2 + HN(CH3)2, which has the rate of its saddle. It's for single molecules, with no oligomer counted.", "fastest_of_them_at_300_°C": "the same in every method", "log10_of_the_forward_rate_per_s": {"100 °C": {"ωB97M-V": -10.4, "PBE0-D3(BJ)": -11.0, "r²SCAN-D4": -12.8, "ωB97M(2)": -11.9, "CCSD(T)": -12.3}, "200 °C": {"ωB97M-V": -5.5, "PBE0-D3(BJ)": -4.7, "r²SCAN-D4": -6.1, "ωB97M(2)": -5.4, "CCSD(T)": -5.7}, "300 °C": {"ωB97M-V": -2.4, "PBE0-D3(BJ)": -1.2, "r²SCAN-D4": -1.7, "ωB97M(2)": -2.3, "CCSD(T)": -2.2}, "400 °C": {"ωB97M-V": -0.1, "PBE0-D3(BJ)": 0.9, "r²SCAN-D4": 0.5, "ωB97M(2)": 0.0, "CCSD(T)": 0.0}}, "spread_across_methods_in_powers_of_ten": {"100 °C": 2.4, "200 °C": 1.4, "300 °C": 1.2, "400 °C": 1.0}, "°C_at_which_the_forward_rate_reaches_0.01_per_s": {"ωB97M-V": 315, "PBE0-D3(BJ)": 270, "r²SCAN-D4": 295, "ωB97M(2)": 310, "CCSD(T)": 305}, "°C_at_which_Ti(N(CH3)2)2Cl2 → Ti(CH3NCH2)Cl2 + HN(CH3)2_alone_would_split_1%_of_10_Pa_of_its_reactant_at_equilibrium": {"ωB97M-V": 355, "PBE0-D3(BJ)": 380, "r²SCAN-D4": 420, "ωB97M(2)": 400, "CCSD(T)": 410}}, "species": [{"species": "Ti(N(CH3)2)2Cl2", "spin_in_ωB97M-V": "singlet", "in_PBE0-D3(BJ)": {"ligands": [{"ligand": "N(CH3)2", "count": 2, "distances_Å": {"Ti–N": [1.851]}, "summed_bond_order": 1.12, "intrinsic_charge_e": -0.18}, {"ligand": "Cl", "count": 2, "distances_Å": {"Ti–Cl": [2.241]}, "summed_bond_order": 0.83, "intrinsic_charge_e": -0.47}], "centre's_charge_e": {"intrinsic": 1.25, "Bader": 2.07}, "dipole_moment_D": 4.33, "highest_filled_level_eV": -6.96, "orbital_gap_eV": 5.05, "zero_point_energy_kJ_per_mol": 437.5, "entropy_at_298_K_J_per_mol_K": 497, "atoms_Å": "Ti 0.000 0.000 0.000; C 1.397 0.605 2.300; H 1.062 1.313 3.068; H 0.879 -0.342 2.478; H 2.470 0.421 2.435; N 1.119 1.108 0.973; C 1.768 2.355 0.677; H 1.518 2.683 -0.331; H 1.454 3.136 1.380; H 2.859 2.260 0.753; C 0.954 0.796 -2.522; H 0.737 0.239 -3.441; H 1.253 1.815 -2.799; H 1.806 0.315 -2.037; N -0.196 0.818 -1.645; C -1.360 1.446 -2.218; H -2.192 1.423 -1.515; H -1.668 0.930 -3.135; H -1.152 2.492 -2.476; Cl 1.020 -1.983 -0.220; Cl -1.969 -0.137 1.038"}}, {"species": "Ti(N(CH3)2)Cl2", "spin_in_ωB97M-V": "doublet", "spins_relaxed_in_DFT": ["doublet"], "in_PBE0-D3(BJ)": {"ligands": [{"ligand": "N(CH3)2", "count": 1, "distances_Å": {"Ti–N": [1.861]}, "summed_bond_order": 1.13, "intrinsic_charge_e": -0.22}, {"ligand": "Cl", "count": 2, "distances_Å": {"Ti–Cl": [2.227]}, "summed_bond_order": 0.89, "intrinsic_charge_e": -0.47}], "centre's_charge_e": {"intrinsic": 1.16, "Bader": 1.77}, "atoms_Å": "Ti 0.000 0.000 0.000; C -0.225 -0.411 -2.881; H -0.835 0.224 -3.534; H -0.857 -1.215 -2.502; H 0.567 -0.860 -3.493; N 0.338 0.359 -1.794; C 1.191 1.438 -2.242; H 2.033 1.052 -2.829; H 0.632 2.140 -2.872; H 1.595 1.992 -1.393; Cl -1.345 -1.707 0.485; Cl 0.962 1.311 1.521"}}, {"species": "N(CH3)2", "spin_in_ωB97M-V": "doublet", "in_PBE0-D3(BJ)": {"bond_lengths_Å": {"C–H": [1.09, 1.1], "C–N": [1.43]}, "atoms_Å": "C 0.000 0.000 0.000; H 0.303 0.885 -0.580; H 0.842 -0.690 0.051; H -0.813 -0.475 -0.570; N -0.434 0.366 1.310; C -1.540 1.269 1.267; H -2.394 0.826 0.733; H -1.858 1.538 2.274; H -1.280 2.189 0.720"}}, {"species": "Ti(N(CH3)2)2Cl", "spin_in_ωB97M-V": "doublet", "spins_relaxed_in_DFT": ["doublet"], "in_PBE0-D3(BJ)": {"ligands": [{"ligand": "N(CH3)2", "count": 2, "distances_Å": {"Ti–N": [1.889]}, "summed_bond_order": 1.02, "intrinsic_charge_e": -0.31}, {"ligand": "Cl", "count": 1, "distances_Å": {"Ti–Cl": [2.256]}, "summed_bond_order": 0.81, "intrinsic_charge_e": -0.52}], "centre's_charge_e": {"intrinsic": 1.13, "Bader": 1.75}, "atoms_Å": "Ti 0.000 0.000 0.000; C -1.871 -0.974 1.990; H -2.769 -0.425 2.303; H -2.024 -2.033 2.237; H -1.034 -0.609 2.589; N -1.612 -0.796 0.579; C -2.703 -1.248 -0.245; H -2.510 -1.046 -1.300; H -3.637 -0.734 0.020; H -2.877 -2.327 -0.132; C 0.011 -1.016 -2.807; H -0.453 -0.476 -3.644; H 0.811 -1.643 -3.223; H -0.738 -1.687 -2.382; N 0.526 -0.113 -1.811; C 1.577 0.736 -2.322; H 1.959 1.396 -1.540; H 2.421 0.144 -2.699; H 1.216 1.367 -3.146; Cl 1.301 1.101 1.478"}}, {"species": "Cl", "spin_in_ωB97M-V": "doublet"}, {"species": "Ti(CH3NCH2)(N(CH3)2)Cl2", "spin_in_ωB97M-V": "doublet", "spins_relaxed_in_DFT": ["doublet"], "in_PBE0-D3(BJ)": {"ligands": [{"ligand": "CH3NCH2", "count": 1, "distances_Å": {"Ti–N": [2.07]}, "summed_bond_order": 0.54, "intrinsic_charge_e": 0.12}, {"ligand": "N(CH3)2", "count": 1, "distances_Å": {"Ti–N": [1.877]}, "summed_bond_order": 1.06, "intrinsic_charge_e": -0.26}, {"ligand": "Cl", "count": 2, "distances_Å": {"Ti–Cl": [2.273]}, "summed_bond_order": 0.78, "intrinsic_charge_e": -0.53}], "centre's_charge_e": {"intrinsic": 1.19, "Bader": 1.89}, "atoms_Å": "Ti 0.000 0.000 0.000; C 0.490 0.056 -2.983; H 0.277 0.364 -4.005; H 1.326 -0.606 -2.788; N -0.225 0.458 -2.006; C -1.346 1.346 -2.278; H -1.203 2.273 -1.720; H -2.263 0.876 -1.920; H -1.432 1.565 -3.344; C 1.404 -2.563 -0.186; H 1.847 -3.083 0.673; H 0.361 -2.875 -0.263; H 1.933 -2.907 -1.086; N 1.497 -1.131 -0.034; C 2.852 -0.651 0.084; H 3.355 -1.091 0.955; H 2.866 0.435 0.205; H 3.447 -0.905 -0.804; Cl 0.296 2.066 0.900; Cl -2.006 -0.961 0.469"}}, {"species": "H", "spin_in_ωB97M-V": "doublet"}, {"species": "Ti(CH3NCH2)Cl2", "spin_in_ωB97M-V": "singlet", "spins_relaxed_in_DFT": ["singlet", "triplet"], "in_PBE0-D3(BJ)": {"ligands": [{"ligand": "CH3NCH2", "count": 1, "distances_Å": {"Ti–C": [2.014], "Ti–N": [1.81]}, "summed_bond_order": 1.98, "intrinsic_charge_e": -0.35}, {"ligand": "Cl", "count": 2, "distances_Å": {"Ti–Cl": [2.225]}, "summed_bond_order": 0.86, "intrinsic_charge_e": -0.46}], "centre's_charge_e": {"intrinsic": 1.25, "Bader": 1.93}, "atoms_Å": "Ti 0.000 0.000 0.000; C -1.574 -0.997 -0.763; H -2.525 -0.991 -0.221; H -1.385 -1.910 -1.329; N -1.185 0.232 -1.349; C -2.093 1.185 -1.923; H -2.987 1.298 -1.299; H -1.608 2.158 -2.019; H -2.408 0.861 -2.919; Cl 2.006 -0.767 -0.582; Cl -0.471 1.225 1.789"}}, {"species": "HN(CH3)2", "spin_in_ωB97M-V": "singlet", "in_PBE0-D3(BJ)": {"bond_lengths_Å": {"C–H": [1.09, 1.1], "C–N": [1.45], "N–H": [1.01]}, "atoms_Å": "C 0.000 0.000 0.000; H -0.868 -0.658 0.091; H -0.229 0.743 -0.765; H 0.844 -0.614 -0.354; N 0.241 0.653 1.266; H 0.952 1.363 1.157; C 0.626 -0.271 2.308; H 1.496 -0.897 2.051; H -0.209 -0.944 2.522; H 0.853 0.274 3.225"}}, {"species": "TiH(N(CH3)2)Cl2", "spin_in_ωB97M-V": "singlet", "in_PBE0-D3(BJ)": {"ligands": [{"ligand": "N(CH3)2", "count": 1, "distances_Å": {"Ti–N": [1.835]}, "summed_bond_order": 1.2, "intrinsic_charge_e": -0.12}, {"ligand": "Cl", "count": 2, "distances_Å": {"Ti–Cl": [2.2]}, "summed_bond_order": 0.96, "intrinsic_charge_e": -0.4}, {"ligand": "H", "count": 1, "distances_Å": {"Ti–H": [1.676]}, "summed_bond_order": 0.85, "intrinsic_charge_e": -0.26}], "centre's_charge_e": {"intrinsic": 1.18, "Bader": 1.99}, "atoms_Å": "Ti 0.000 0.000 0.000; C 0.181 1.256 2.601; H -0.274 0.816 3.495; H 1.187 0.852 2.493; H 0.259 2.338 2.752; N -0.622 0.963 1.433; C -1.977 1.461 1.526; H -2.484 1.027 2.394; H -1.979 2.552 1.637; H -2.547 1.208 0.633; Cl 2.195 -0.035 -0.146; Cl -1.184 0.291 -1.832; H -0.420 -1.527 0.548"}}, {"species": "CH3NCH2", "spin_in_ωB97M-V": "singlet", "in_PBE0-D3(BJ)": {"bond_lengths_Å": {"C–H": [1.09, 1.1], "C–N": [1.26, 1.44]}, "atoms_Å": "C 0.000 0.000 0.000; H 0.490 0.944 -0.275; H -1.029 0.052 0.350; N 0.572 -1.117 -0.072; C 1.933 -1.149 -0.540; H 2.561 -1.608 0.227; H 1.991 -1.792 -1.421; H 2.336 -0.158 -0.790"}}], "relaxed_again_in_plane_waves": {"method": "From the same search, relaxed in rev-vdW-DF2 with the spin held, and with vibrations by finite differences. Its entropy is harmonic, at 1 bar, with softer modes raised to 50 cm⁻¹.", "species": [{"species": "Ti(N(CH3)2)2Cl2", "in_rev-vdW-DF2": {"spin": "singlet", "entropy_at_298_K_J_per_mol_K": 511, "wavenumbers_cm⁻¹_(imaginary_as_negative)": "-12 60 76 85 102 108 113 153 184 189 203 211 223 299 302 308 330 396 458 581 593 940 948 1040 1041 1053 1054 1102 1104 1136 1153 1245 1245 1387 1390 1411 1414 1415 1422 1432 1435 1438 1439 1457 1459 2878 2882 2884 2887 2915 2925 2931 2933 2984 3021 3022 3025"}}]}, "notes_on_the_results": {"doubts": ["ωB97M-V's energy of Ti(N(CH3)2)2Cl2 → Ti(N(CH3)2)Cl2 + N(CH3)2 is 40 kJ/mol below CCSD(T)'s 342 (both electronic), so the main value is unsure.", "ωB97M-V's energy of Ti(N(CH3)2)2Cl2 → Ti(CH3NCH2)(N(CH3)2)Cl2 + H is 28 kJ/mol below CCSD(T)'s 368 (both electronic), so the main value is unsure."]}, "run_times": ["search over shapes, conformers and spins, with the learned potential OrbMol-v2, 9 runs (8 to 21 atoms): 13 to 238 s each on 4 vCPUs (AMD EPYC, Intel Xeon).", "rev-vdW-DF2 relaxations and vibrations in plane waves, in the DFT code (21 atoms): 1,749 s on 8 vCPUs (AMD EPYC).", "single points in four functionals in plane waves, in the DFT code, 11 runs (1 to 21 atoms): 61 to 385 s each on 8 vCPUs (AMD EPYC).", "PBE0-D3(BJ) relaxations and vibrations, in the DFT code, 4 runs (13 to 21 atoms): 174 to 1,106 s each on 8 vCPUs (AMD EPYC).", "single points in four functionals, with PBE0's charges and bond orders, in the DFT code, 6 runs (13 to 21 atoms): 178 to 338 s each on 8 vCPUs (AMD EPYC).", "survey of the ways to fall apart, with the learned potential OrbMol-v2 (21 atoms): 136 s on 4 vCPUs (AMD EPYC).", "CCSD(T) in a triple-zeta basis, and MP2 in a quadruple-zeta one, in the DFT code, 3 runs (21 atoms): 455 to 639 s each on 32 vCPUs (AMD EPYC, Intel Xeon).", "PBE0-D3(BJ) relaxations and vibrations, in the DFT code, 7 runs (1 to 12 atoms): 3 to 613 s each on 4 vCPUs (AMD EPYC).", "single points in four functionals, with PBE0's charges and bond orders, in the DFT code, 7 runs (1 to 12 atoms): 4 to 331 s each on 4 vCPUs (AMD EPYC).", "CCSD(T) in a triple-zeta basis, and MP2 in a quadruple-zeta one, in the DFT code, 3 runs (11 to 13 atoms): 105 to 922 s each on 16 vCPUs (AMD EPYC).", "CCSD(T) in a triple-zeta basis, and MP2 in a quadruple-zeta one, in the DFT code, 3 runs (8 to 10 atoms): 8 to 25 s each on 8 vCPUs (AMD EPYC).", "CCSD(T) in a triple-zeta basis, and MP2 in a quadruple-zeta one, in the DFT code, 2 runs (20 atoms): 70 to 80 s each on one H100.", "single points in four functionals in plane waves, in the DFT code, in which at least one calculation stopped for want of memory, 3 runs (20 to 21 atoms): 82 to 128 s each on 8 vCPUs (AMD EPYC).", "single points in four functionals in plane waves, in the DFT code, 3 runs (20 to 21 atoms): 156 to 158 s each on 16 vCPUs (AMD EPYC).", "CCSD(T) in a triple-zeta basis, and MP2 in a quadruple-zeta one, in the DFT code, 2 runs (1 atoms): 2 to 3 s each on 4 vCPUs (AMD EPYC).", "search for a saddle point, with the learned potential OrbMol-v2, 2 runs (21 atoms): 495 to 521 s each on 4 vCPUs (AMD EPYC).", "PBE0-D3(BJ) saddle search and vibrations, in the DFT code, 2 runs (21 atoms): 354 to 1,066 s each on 8 vCPUs (AMD EPYC)."]}